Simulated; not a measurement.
{"formula": "Sb2Te", "space_group": "P-3m1", "property": "dilute substitutional solute", "of": {"solute": "Al"}, "method": {"name": "r²SCAN+rVV10 supercell, relaxed in a fixed cell and corrected for its strain", "program": "dft", "known_error": "In pure non-magnetic metals, plain r²SCAN missed 22 measured heats of solution by 0.13 eV on average and up to 0.5, 32 changes of volume by 0.6 Å³ and up to 3.8, with transition metals' the worst, and 18 bindings with a vacancy by 0.07 eV and up to 0.2, and all three heats at saturation were 0.3 to 0.7 eV too high; no compound was checked."}, "notes": ["One atom of Al took the place of one of Sb or Te in a supercell of 63 atoms that repeats every 11.4 Å, and the atoms were relaxed in the fixed cell. Each of five unlike sites was calculated.", "An element's sites are numbered in the order in which the structure lists them.", "The values leave out spin–orbit coupling."], "caution": "Some of these results are doubtful; see the notes after them.", "structure": {"cell": {"a": 4.31, "c": 17.787}, "sites": [["Sb", "2c", 0, 0, 0.3489], ["Sb", "2d", "1/3", "2/3", 0.11], ["Sb", "2d", "1/3", "2/3", 0.4343], ["Te", "1a", 0, 0, 0], ["Te", "2d", "1/3", "2/3", 0.7948]], "relaxed_in": "r²SCAN+rVV10", "starting_structure": "a calculated one from the Materials Project"}, "values": {"replaces": "Sb", "site": ["Sb", "2d", "1/3", "2/3", 0.11], "heat_of_solution_from_its_element_eV": -0.59, "chemical_potential_of_the_replaced_atom_for_that_heat_from_its_element_eV": 0.0, "heat_of_solution_at_saturation_eV": 0.41, "change_of_volume_Å3_per_solute_atom": -9.6}, "ground_state": {"method": "r²SCAN+rVV10", "program": "dft", "energy_above_hull_meV_per_atom": 6, "magnetic_order": "none"}, "notes_on_the_results": {"notes": ["Its heat of solution on Sb2 is −0.59 eV, counted from fcc Al (space group Fm-3m), so dissolving it gives off heat. That is for the growth of the host that favours the solute most, with a chemical potential, counted from the element at 0 K, of 0.00 eV for Sb, in equilibrium with elemental Sb. The heat would be 0.46 eV on Sb3, 0.48 eV on Sb1, 0.60 eV on Te2 and 0.89 eV on Te1, in the growth that favours each. At saturation the heat on Sb2 is 0.41 eV, with chemical potentials, counted from the elements at 0 K, of −1.00 eV for Al and 0.00 eV for Sb, in equilibrium with elemental Sb, solid Sb₈Te₉ and solid Al₂SbTe₄ (structure by analogy). That heat depends on how stable solid Al₂SbTe₄ really is, for which only a predicted structure was used. The higher the heat at saturation, the less dissolves.", "With the Al on Sb2, relaxing moves the nearest atoms: 6 Te by 0.17 to 0.27 Å inwards. The Al ends 0.17 Å off the site, and as nearest neighbours has 6 Te at 2.83 to 2.89 Å. By the cell's stress and the host's bulk modulus, each atom of Al would shrink the crystal by 9.6 Å³, or 30% of a mean atom's volume. The solute is set against the supercell relaxed without it, which lies 0.02 eV above the undistorted crystal. This state has no moments, and no run started with one on the solute.", "On Sb3 the Al would change the volume by −11.4 Å³, and has 6 Sb at 2.75 to 3.35 Å. On Sb1 it would change the volume by −11.7 Å³, and has 3 Sb at 2.76 Å. On Te2 it would change the volume by −16.7 Å³, and has 6 Sb at 2.80 to 3.21 Å.", "With the Al on Te1, a check fails. It seems to shift the Fermi level of so small a supercell, which can make its energy far too high. That bears only on a much dearer site's figure.", "No site between the atoms was calculated. Each cell was relaxed again after the Al had been pushed 0.3 Å off its place, so that no symmetry could hold it. That gained no more than 0.02 eV. A lower form may still have been missed. Zero-point motion and the entropy of vibrations are left out.", "Only the neutral solute was calculated. The host's bands only touch or overlap slightly, so the real crystal may have a gap, and a charged solute may then cost less.", "The remaining notes are on the crystal's structure and ground state.", "The ground state's bands, in r²SCAN+rVV10, touch or overlap only slightly, and that functional can close a real gap."]}, "run_times": {"this_property": ["Choice of a supercell: 4 s on 16 vCPUs (Intel Xeon).", "r²SCAN+rVV10 single point, 3 runs (9 atoms, 168 k-points): 12 to 13 s each on 4 vCPUs (AMD EPYC), summing to 38 s.", "r²SCAN+rVV10 single point, 15 runs (63 atoms): from 41 s (9 k-points, spin-polarised) to 84 s (24 k-points) on 16 vCPUs (AMD EPYC), summing to 15 min.", "r²SCAN+rVV10 relaxation in a fixed cell, 15 runs (63 atoms, 9 k-points): from 44 s to 2.0 min (both of those: 7 steps) on 16 vCPUs (AMD EPYC), summing to 19 min.", "Together these used 9.4 vCPU-hours.", "Its runs, timed or not, include those on the perfect crystal, but not any shared ones behind its elements' energies and its competing phases."]}}